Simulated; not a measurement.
{"material": "amorphous SiO₂/largely crystalline HfO₂ with an oxide layer of 75% Lu and 25% Sr", "family": "dipole layers between amorphous silica and largely crystalline hafnia", "design": {"dopant": "Lu", "codopant": "Sr", "share": 25}, "added_cations_1e14_per_cm2": {"Lu": 5.44, "Sr": 1.81}, "method": "Learned potentials made this structure. NEP89 quenched the two films, and PET-MAD relaxed them, and then, with every mass set to 25 u, melted the middle of the stack at 5000 K, held it at 3200 K for 4.5 ps, cooled it to 1400 K in 9 ps and then to 100 K, and relaxed it. r²SCAN at 500 eV (PAW, Γ point, dipole correction) then relaxed it for up to 12 steps, towards 0.12 eV/Å. Atoms tagged 0 stayed where the potentials put them, and those tagged 2 moved as one body. The undoped stacks' and crystalline oxides' values were calculated beforehand in the DFT code, with the same PAW files. A threshold shift is the vacuum step of a blank, which is the same stack with a layer of HfO₂, less this stack's.", "check_against_measurements": "This method missed its check: for six elements, differences between mean shifts were 0.32 V off, where 0.25 was allowed and predicting no change gives 0.44. That supports a large change's direction, and not its size. The other quantities are unchecked. No measured shift was compared for Lu. Measured with Sr alone, in other stacks: the most negative of five caps of unknown dose (Kirsch et al., Applied Physics Letters, 2008), whose shifts were 0.25 to 0.6 V in size (Sivasubramani et al., VLSI Symposium 2007).", "limits": "There is no silicon channel, gate metal or fixed charge, and the layer was put at the interface by hand. The potentials have no explicit long-range electrostatics. PET-MAD's energies favour large dipoles more than r²SCAN's do, so it probably exaggerates differences between layers. The slab's free faces can set its gap. The melt's height is fixed by an assumed volume for each oxide, which the added thickness mostly repeats.", "note": "This is one small glass. Its step scatters from glass to glass by 0.6 to 1.2 V, depending on the layer, so only the mean of many is a prediction. A state's shares are as the DFT code divides it among the atoms, and another division would give other shares.", "zero_of_the_shifts": "The blank only adds HfO₂ to HfO₂, which should shift nothing, yet its vacuum step lies 0.26 ± 0.05 V from that of the stack with no layer, for an unknown cause. So the zero of these shifts is unsure by about that much, and those from the blank were mostly more negative than the measured ones.", "threshold_shift_of_all_cells_V": {"mean": -0.418, "standard_error": 0.079, "cells": 126, "mean_from_the_stack_with_no_layer": -0.154}, "r2SCAN": {"vacuum_step_hafnia_less_silica_eV": -1.411, "slab_gap_eV": 4.079, "highest_filled_state_shares": {"O": 0.93, "Si": 0.03, "Hf": 0.0, "Lu": 0.04, "Sr": 0.0}, "lowest_empty_state_shares": {"O": 0.4, "Si": 0.0, "Hf": 0.6, "Lu": 0.0, "Sr": 0.0}, "threshold_shift_V": -0.443, "largest_force_left_eV_per_angstrom": 1.133, "dopants": {"Lu": {"effective_coordination_number": 4.78, "oxygen_bond_angstrom": 2.182, "share_of_its_oxygens_on_Si": 0.58, "share_of_its_oxygens_on_Hf": 0.42}, "Sr": {"effective_coordination_number": 6.38, "oxygen_bond_angstrom": 2.626, "share_of_its_oxygens_on_Si": 0.47, "share_of_its_oxygens_on_Hf": 0.53}}, "Si_O_Si_bridges": 41, "oxygens_on_one_Si": 14, "O_O_bonds": 0}, "structure_from_the_learned_potentials": {"cell_angstrom": [10.5, 10.5, 29.0], "elements": "O O O O O O O O O O Si O O Si O Si O Si Si Si O O Si O Si Si O O O O O O O O O Si Si Si Si O O O O Si Si Si Si O O O O O O Si O Si Si Si O Si Si O O O Si O O O O O O O Hf O O Hf O O O Hf Hf O Hf O Hf Hf Hf Hf O Hf O O Hf O O O Hf Hf Hf O O O O O O O O O O O O Hf Hf O Hf Hf O O O Hf O O Hf O O O O O Hf O O O O O O Hf O O Hf O O O O Hf Lu O Lu O Sr O O O Sr Lu O Lu Lu O O O O O Lu", "tags": "0000001010011001100101110011100000010111111100110101001010111010101111111112112222111122112121221122222111122212112212111111212121221221221122221111111111111111111", "positions_angstrom": [[5.554, 1.892, 6.224], [6.562, 4.452, 5.716], [10.26, 9.547, 7.662], [0.335, 1.472, 8.78], [4.855, 10.169, 7.589], [3.696, 0.195, 5.248], [0.126, 4.005, 13.175], [0.95, 10.071, 5.335], [9.959, 9.276, 12.132], [6.982, 8.707, 7.69], [5.445, 3.518, 6.518], [1.139, 0.833, 12.894], [6.186, 0.886, 11.791], [2.313, 3.588, 6.152], [0.058, 5.784, 7.927], [3.327, 7.687, 9.483], [10.486, 6.555, 13.364], [0.138, 5.9, 6.313], [1.889, 1.726, 8.384], [3.894, 7.865, 12.6], [4.656, 7.613, 8.494], [1.99, 6.808, 9.247], [9.205, 8.799, 10.791], [7.772, 3.512, 9.606], [2.177, 0.62, 5.708], [10.296, 10.442, 8.99], [6.561, 6.427, 12.709], [4.012, 6.466, 13.435], [4.722, 4.685, 11.708], [8.821, 9.131, 5.631], [3.919, 3.954, 6.061], [5.776, 3.847, 8.108], [0.394, 7.495, 5.963], [2.238, 0.575, 7.317], [6.264, 9.827, 5.448], [5.28, 10.187, 11.354], [7.304, 8.705, 6.076], [3.531, 5.041, 12.708], [0.384, 6.414, 9.426], [7.653, 8.559, 13.946], [8.946, 10.168, 9.853], [6.484, 5.662, 10.178], [3.031, 9.25, 9.269], [0.486, 5.402, 12.349], [7.601, 5.665, 6.158], [6.919, 4.729, 8.912], [10.177, 0.162, 13.008], [3.664, 10.393, 11.456], [7.612, 5.646, 7.781], [3.743, 7.472, 11.041], [9.173, 5.46, 5.712], [8.956, 1.205, 12.827], [2.057, 3.175, 7.7], [10.387, 9.056, 6.119], [0.953, 10.083, 10.172], [5.102, 0.3, 6.104], [3.486, 0.858, 16.52], [5.566, 8.991, 8.454], [0.043, 5.47, 10.728], [2.544, 10.424, 10.258], [6.299, 5.13, 11.716], [7.103, 7.134, 5.622], [2.825, 8.722, 13.344], [1.957, 2.213, 5.286], [6.981, 7.98, 12.647], [1.336, 4.87, 5.802], [5.752, 9.557, 9.95], [7.762, 8.241, 11.257], [3.275, 3.938, 13.822], [9.985, 7.747, 9.821], [2.766, 1.443, 9.701], [5.416, 8.782, 12.463], [5.109, 3.38, 17.546], [1.308, 4.497, 19.568], [8.271, 7.026, 20.11], [1.33, 7.231, 22.22], [10.044, 4.536, 17.736], [6.868, 4.539, 17.767], [8.33, 5.865, 23.695], [10.08, 4.566, 23.324], [4.832, 1.982, 22.222], [4.832, 5.862, 23.692], [10.077, 5.72, 19.568], [8.47, 2.873, 16.074], [1.25, 3.251, 17.894], [8.184, 8.356, 18.348], [6.578, 9.815, 23.322], [6.583, 4.569, 23.322], [2.478, 1.136, 15.283], [6.654, 0.63, 19.578], [6.578, 8.342, 21.93], [1.349, 1.742, 20.139], [1.329, 1.98, 22.224], [1.353, 7.0, 20.06], [1.329, 8.671, 23.745], [8.328, 0.613, 23.699], [4.742, 8.148, 17.974], [10.072, 0.695, 19.663], [10.078, 9.816, 23.322], [3.081, 3.092, 21.938], [10.08, 3.092, 21.936], [8.327, 8.672, 23.742], [4.833, 3.422, 23.749], [10.205, 10.032, 14.544], [10.131, 1.913, 18.079], [3.007, 6.774, 18.012], [6.722, 1.975, 18.123], [4.826, 0.613, 23.694], [10.08, 8.342, 21.932], [3.08, 8.343, 21.932], [4.97, 4.384, 19.53], [8.329, 7.23, 22.217], [3.182, 5.471, 19.567], [8.493, 9.029, 16.565], [4.829, 7.231, 22.218], [3.081, 4.566, 23.324], [3.14, 4.093, 17.858], [1.331, 5.861, 23.693], [6.176, 9.53, 18.467], [6.632, 5.627, 19.61], [10.012, 7.322, 18.27], [8.408, 4.513, 19.758], [1.428, 8.119, 18.251], [0.907, 9.891, 19.008], [8.331, 3.423, 23.749], [8.482, 9.919, 19.536], [10.077, 5.813, 21.737], [5.079, 4.5, 15.969], [8.33, 1.98, 22.224], [4.747, 1.314, 19.996], [1.329, 3.42, 23.752], [3.072, 0.564, 21.738], [4.843, 1.678, 16.421], [3.08, 5.815, 21.738], [10.076, 0.564, 21.739], [2.906, 0.461, 19.643], [4.829, 8.67, 23.746], [6.577, 0.564, 21.738], [8.42, 3.158, 18.134], [3.275, 9.126, 19.073], [1.327, 0.612, 23.696], [6.582, 5.814, 21.735], [6.583, 3.093, 21.935], [3.078, 9.818, 23.323], [9.663, 4.352, 15.259], [7.176, 3.945, 12.32], [1.878, 9.621, 14.901], [8.558, 6.086, 15.534], [3.034, 5.755, 15.759], [6.645, 7.017, 18.053], [2.668, 1.451, 17.854], [1.142, 3.614, 15.876], [7.847, 0.56, 15.282], [9.526, 7.892, 14.948], [4.844, 6.943, 19.964], [7.753, 2.268, 11.319], [1.687, 2.624, 13.969], [2.107, 5.396, 12.05], [8.341, 1.868, 20.084], [1.121, 8.084, 16.203], [4.913, 7.38, 16.176], [3.559, 9.738, 16.553], [6.514, 6.007, 16.087]]}, "structure_after_r2SCAN": {"cell_angstrom": [10.5, 10.5, 29.0], "elements": "O O O O O O O O O O Si O O Si O Si O Si Si Si O O Si O Si Si O O O O O O O O O Si Si Si Si O O O O Si Si Si Si O O O O O O Si O Si Si Si O Si Si O O O Si O O O O O O O Hf O O Hf O O O Hf Hf O Hf O Hf Hf Hf Hf O Hf O O Hf O O O Hf Hf Hf O O O O O O O O O O O O Hf Hf O Hf Hf O O O Hf O O Hf O O O O O Hf O O O O O O Hf O O Hf O O O O Hf Lu O Lu O Sr O O O Sr Lu O Lu Lu O O O O O Lu", "tags": "0000001010011001100101110011100000010111111100110101001010111010101111111112112222111122112121221122222111122212112212111111212121221221221122221111111111111111111", "positions_angstrom": [[5.554, 1.892, 6.224], [6.562, 4.452, 5.716], [10.26, 9.547, 7.662], [0.335, 1.472, 8.78], [4.855, 10.169, 7.589], [3.696, 0.195, 5.248], [0.201, 3.677, 12.609], [0.95, 10.071, 5.335], [9.989, 8.937, 11.921], [6.982, 8.707, 7.69], [5.445, 3.518, 6.518], [1.54, 0.459, 12.056], [6.58, 0.639, 11.973], [2.313, 3.588, 6.152], [0.058, 5.784, 7.927], [3.361, 7.711, 9.505], [11.008, 6.043, 13.438], [0.138, 5.9, 6.313], [1.889, 1.726, 8.384], [4.023, 7.531, 12.328], [4.656, 7.613, 8.494], [1.944, 7.009, 9.146], [9.099, 8.696, 10.578], [7.776, 3.468, 9.544], [2.177, 0.62, 5.708], [10.296, 10.442, 8.99], [6.692, 6.286, 12.759], [4.105, 6.154, 13.194], [5.062, 4.311, 11.682], [8.821, 9.131, 5.631], [3.919, 3.954, 6.061], [5.776, 3.847, 8.108], [0.394, 7.495, 5.963], [2.238, 0.575, 7.317], [6.264, 9.827, 5.448], [5.404, 10.207, 11.372], [7.304, 8.705, 6.076], [3.719, 4.707, 12.442], [0.397, 6.505, 9.328], [7.782, 8.545, 13.72], [8.9, 10.181, 9.82], [6.638, 5.633, 10.233], [3.202, 9.289, 9.801], [0.774, 5.134, 12.095], [7.601, 5.665, 6.158], [6.919, 4.729, 8.912], [10.547, -0.127, 12.532], [3.898, 10.715, 11.617], [7.612, 5.646, 7.781], [4.007, 6.989, 10.832], [9.173, 5.46, 5.712], [9.455, 1.059, 12.489], [2.057, 3.175, 7.7], [10.387, 9.056, 6.119], [0.936, 9.95, 10.022], [5.102, 0.3, 6.104], [3.645, 0.856, 15.949], [5.566, 8.991, 8.454], [0.152, 5.604, 10.656], [2.454, 10.54, 10.648], [6.558, 4.964, 11.721], [7.103, 7.134, 5.622], [2.78, 8.381, 12.765], [1.957, 2.213, 5.286], [7.015, 7.879, 12.516], [1.336, 4.87, 5.802], [5.817, 9.637, 9.919], [7.692, 8.099, 11.072], [3.31, 3.638, 13.536], [9.814, 7.708, 9.541], [2.665, 1.452, 9.779], [5.44, 8.581, 12.337], [5.169, 3.401, 16.929], [1.355, 4.467, 19.0], [8.28, 7.006, 19.492], [1.367, 7.183, 21.609], [10.135, 4.483, 17.156], [6.922, 4.542, 17.127], [8.366, 5.817, 23.085], [10.117, 4.518, 22.714], [4.869, 1.934, 21.612], [4.869, 5.814, 23.081], [10.11, 5.645, 18.954], [8.522, 2.884, 15.452], [1.293, 3.148, 17.373], [8.201, 8.343, 17.804], [6.615, 9.767, 22.711], [6.619, 4.521, 22.712], [2.619, 0.906, 14.705], [6.698, 0.62, 18.971], [6.615, 8.294, 21.319], [1.389, 1.737, 19.495], [1.366, 1.932, 21.613], [1.393, 6.943, 19.499], [1.365, 8.623, 23.134], [8.365, 0.565, 23.088], [4.789, 8.163, 17.311], [10.091, 0.656, 19.054], [10.115, 9.768, 22.712], [3.118, 3.044, 21.327], [10.117, 3.044, 21.326], [8.364, 8.624, 23.131], [4.87, 3.374, 23.138], [10.739, 9.913, 14.086], [10.145, 1.848, 17.465], [3.111, 6.733, 17.474], [6.767, 1.954, 17.513], [4.863, 0.565, 23.084], [10.117, 8.294, 21.322], [3.117, 8.295, 21.322], [5.04, 4.345, 18.92], [8.366, 7.182, 21.606], [3.258, 5.404, 18.99], [8.784, 9.161, 16.13], [4.866, 7.183, 21.607], [3.118, 4.518, 22.714], [3.171, 4.029, 17.298], [1.367, 5.813, 23.082], [6.262, 9.505, 17.873], [6.665, 5.622, 18.974], [10.054, 7.276, 17.704], [8.436, 4.489, 19.141], [1.5, 8.057, 17.82], [0.979, 9.867, 18.464], [8.368, 3.375, 23.138], [8.512, 9.88, 19.012], [10.114, 5.765, 21.126], [5.058, 4.552, 15.398], [8.367, 1.932, 21.614], [4.788, 1.281, 19.388], [1.366, 3.372, 23.141], [3.109, 0.516, 21.127], [4.934, 1.746, 15.75], [3.117, 5.767, 21.127], [10.112, 0.516, 21.128], [2.95, 0.418, 19.047], [4.866, 8.622, 23.135], [6.614, 0.516, 21.127], [8.452, 3.149, 17.486], [3.329, 9.076, 18.514], [1.364, 0.564, 23.086], [6.618, 5.766, 21.124], [6.619, 3.045, 21.324], [3.115, 9.77, 22.712], [9.783, 4.37, 14.655], [7.569, 3.871, 12.299], [2.29, 9.31, 14.535], [8.651, 6.103, 15.082], [2.848, 5.615, 15.297], [6.656, 7.022, 17.376], [2.773, 1.396, 17.251], [1.164, 3.389, 15.344], [7.955, 0.57, 14.681], [9.748, 7.861, 14.697], [4.913, 6.887, 19.403], [8.021, 2.15, 11.171], [1.73, 2.363, 13.479], [2.346, 4.986, 11.639], [8.382, 1.842, 19.481], [1.315, 7.915, 15.77], [4.892, 7.429, 15.494], [3.893, 9.748, 16.084], [6.507, 6.033, 15.347]]}, "run_times": ["melt and quench of 2 cells with the learned potential PET-MAD, 64 runs (163 atoms): 2,035 to 5,457 s each on 4 vCPUs (AMD EPYC, Intel Xeon).", "r²SCAN relaxation, 127 runs (163 atoms): 138 to 1,285 s each on 16 vCPUs (AMD EPYC, Intel Xeon).", "HSE06 single point, 4 runs (163 atoms): 678 to 1,212 s each on 16 vCPUs (Intel Xeon)."]}